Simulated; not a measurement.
{"fragment": "IrO3", "formula": "IrO3", "face": "Ir(100)", "about": "Part of a network of reactions for the thermal atomic layer deposition of Ir on itself. The slab was cut from the crystal at rev-vdW-DF2's lattice (a = 3.859 Å), and is 7.7 Å thick, with its lowest 60% of atoms held. In rev-vdW-DF2 its surface energy is 22% above that of the lowest face that was tried, (111). In rev-vdW-DF2's tests of this slab with Cl, CO and an adatom, a finer k-mesh than the energies' moved an energy of adsorption by up to 0.009 eV (0.5%), a wider cell (where the site was the same) by 0.02 eV (0.9%), and more held layers by 0.06 eV (3.3%), where the percentages are of those energies' mean size. This face is as it was cut. A real clean Ir(100) takes on a denser, nearly hexagonal top layer, which many adsorbates undo, and which wasn't calculated.", "method": "Plane-wave PAW DFT. rev-vdW-DF2 made the structures and vibrations, from starts that learned potentials proposed, and r²SCAN+rVV10, optB88-vdW and RPBE are single points on those structures. optB88-vdW is close kin to rev-vdW-DF2, so their agreement shows little, and RPBE has no dispersion, so it binds large fragments too weakly. A star marks what is adsorbed. Each fragment is alone in its cell on a clean face, where a film that grows is crowded and rough. Energies are electronic, with no zero-point energy unless they say so. The slab is Ir80, with its lowest 48 atoms held, in a cell of 1.19 nm² by 25 Å, with a dipole correction. Its k-mesh is 2×2 shifted for structures and 3×3 shifted for energies, which are extrapolated from a Gaussian smearing of 0.2 eV. Each energy had a search for lower electronic states. rev-vdW-DF2's also tested for a magnet, and the other methods have spin only where it found one. Free molecules and solids were relaxed in rev-vdW-DF2 too, in cells and meshes of their own, and each method has one cutoff for them and the slab. Atoms count as bonded within 1.22 times the sum of their covalent radii plus 0.1 Å, and hollows of different stacking aren't told apart. Wavenumbers are with the slab held still, so by the reduced mass the stretch of a bond to one of its atoms is too low, by up to about half where that atom is much the lighter.", "search": "The learned potential PET-MAD relaxed 112 starts, which were made by docking it at random sites. It then tried 64 changes to the lowest. Another learned potential relaxed 144 more starts. DFT relaxed 5 of the proposed structures.", "known_errors": ["Against 9 binding energies of H, O and small molecules on Ru, Rh and Ir, derived from measurements, the mean absolute error was 0.33 eV (29% of the mean size) in rev-vdW-DF2, 0.49 (43%) in r²SCAN+rVV10, 0.33 (29%) in optB88-vdW and 0.29 (25%) in RPBE. In rev-vdW-DF2, all of them were too strong. RPBE's error is mostly that of NH₃ and two alkanes, which it binds too weakly or not at all. In rev-vdW-DF2, 7 differences between them of over 0.2 eV (0.61 on average) were 25% off, and 100% had the right sign. So rev-vdW-DF2 missed our pass mark (0.2 eV and 25%, with differences under 50% off and 85% right in sign). Trends between faces are barely tested. No measured case had a halogen, a precursor or a large ligand, or was on Mo or a compound.", "In all 26 whole reactions that were checked against tabulated enthalpies (of metal halides, carbonyls and RuO₄), all four methods put the way from the gaseous precursor to the film too far uphill, by a mean 1.6 to 1.9 eV a molecule (47% to 57% of the mean size). Their spread doesn't show this error, and how it's shared among the steps is unknown.", "A random 75 early fragments were searched again, about three times as hard and from another seed. In rev-vdW-DF2 that found a state over 0.1 eV lower (3% of a mean formation energy) in 6 of them, by at most 0.8 eV. The larger ones among them had had about 50 to 65 starts on PET-MAD, where later ones have 112."], "first_starts_that_became_something_else_on_PET-MAD": {"IrO2* + O*": 4}, "adsorption_energy_eV": {"reaction": "IrO3(g) → IrO3*", "unpaired_electrons_in_the_gas": 1, "rev-vdW-DF2": -3.94, "r²SCAN+rVV10": -4.4, "optB88-vdW": -3.9, "RPBE": -2.46, "range": "1.94 eV, 53% of their mean size (0.50 eV without RPBE)", "signs": "agree"}, "formation_energy_eV": {"reaction": "Ir(solid) + 3 H2O(g) → IrO3* + 3 H2(g)", "rev-vdW-DF2": 2.67, "r²SCAN+rVV10": 2.82, "optB88-vdW": 2.41, "RPBE": 3.52, "range": "1.11 eV, 39% of their mean size (0.41 eV without RPBE)", "signs": "agree"}, "desorption": {"about": "Whole, by detailed balance with an ideal gas, assuming that every collision sticks with no barrier, on 15 sites a nm². It may react sooner. The adsorbate's atoms vibrate harmonically on a rigid slab, with imaginary modes and those under 50 cm⁻¹ raised to that, which understates the entropy of what is loosely bound.", "°C": [200, 300, 400], "rev-vdW-DF2_zero_point_change_on_adsorbing_eV": 0.04, "free_energy_of_adsorption_at_10_Pa_eV": {"rev-vdW-DF2": [-2.47, -2.18, -1.89], "r²SCAN+rVV10": [-2.93, -2.63, -2.34], "optB88-vdW": [-2.43, -2.13, -1.84], "RPBE": [-0.99, -0.69, -0.4]}, "log10_rate_constant_per_s": {"rev-vdW-DF2": [-22.6, -15.5, -10.5], "r²SCAN+rVV10": [-27.5, -19.5, -13.9], "optB88-vdW": [-22.1, -15.1, -10.1], "RPBE": [-6.8, -2.4, 0.7], "range": [20.7, 17.1, 14.6], "range_without_RPBE": [5.4, 4.4, 3.8]}}, "in_rev-vdW-DF2": {"bonded": "Ir to 4 Ir; O to 1 Ir (×3)", "bonds_to_the_slab_Å": {"Ir1–Ir(s)": [2.53, 2.72, 2.72, 2.95], "O2–Ir(s)": [1.88], "O3–Ir(s)": [1.93], "O4–Ir(s)": [1.93]}, "own_bonds_Å": {"Ir1–O2": 1.95, "Ir1–O3": 1.91, "Ir1–O4": 1.91}, "bader_charge_e": -1.17, "bader_charges_e": {"Ir1": 1.0, "O2": -0.7, "O3": -0.74, "O4": -0.74}, "work_function_eV": {"clean": 5.81, "with_it": 5.98}, "d_band_centre_of_the_bonded_atoms_when_clean_eV": -2.02, "largest_move_of_a_slab_atom_Å": 0.23, "wavenumbers_cm-1": "71 85 126 148 195 216 430 442 454 567 600 621", "poses_and_their_eV_above_it_on_the_structures_mesh": [["Ir to 4 Ir; O to 1 Ir (×3)", 0.0], ["Ir to 4 Ir; O to 2 Ir (×2); O to 1 Ir", 0.12], ["Ir to 4 Ir; O to 2 Ir; O to 1 Ir (×2)", 0.25]], "structure_Å": "Ir1 0.00 0.00 1.90; O2 1.38 -1.38 1.97; O3 -1.38 -1.31 2.06; O4 1.31 1.38 2.06; Ir(s) -1.29 -1.66 0.17; Ir(s) -1.20 1.20 0.02; Ir(s) 1.68 -1.68 0.15; Ir(s) 1.66 1.29 0.17"}, "doubts": ["Some of these results are doubtful; see the notes after them."], "notes_on_the_results": {"doubts": ["In DFT 1 of its 5 starts didn't stay whole, and the lowest of those became IrO2* + O*, so this minimum may be a high and short-lived one, whose energy is no guide to how strongly the face binds it."]}, "run_times": ["a search for a fragment's poses with the learned potential PET-MAD (84 atoms): 479 s on 16 vCPUs (Intel Xeon).", "relaxations with a learned potential, and not DFT (84 atoms): 24 s on one shared H100.", "rev-vdW-DF2 relaxation of a slab, 6 runs (80 to 84 atoms): 58 to 417 s each on 16 vCPUs (AMD EPYC, Intel Xeon).", "rev-vdW-DF2 single point on a slab, with a search for lower electronic states, 3 runs (80 to 84 atoms): 29 to 641 s each on 16 vCPUs (AMD EPYC).", "r²SCAN+rVV10 single point on a slab, with a search for lower electronic states, 2 runs (80 to 84 atoms): 193 to 212 s each on 16 vCPUs (AMD EPYC).", "optB88-vdW single point on a slab, with a search for lower electronic states, 2 runs (80 to 84 atoms): 49 to 174 s each on 16 vCPUs (AMD EPYC, Intel Xeon).", "RPBE single point on a slab, with a search for lower electronic states, 2 runs (80 to 84 atoms): 56 to 198 s each on 16 vCPUs (AMD EPYC, Intel Xeon).", "rev-vdW-DF2 force constants of an adsorbate by finite differences in the DFT code (84 atoms): 518 s on 16 vCPUs (AMD EPYC)."]}